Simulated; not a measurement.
{"formula": "SrFePuN3", "space_group": "P2_1/m", "property": "magnetic ordering temperature, exchange couplings and magnons", "method": {"name": "r²SCAN linear response, with a classical Monte Carlo", "program": "The DFT code and UppASD 6.0.2", "known_error": "On insulators it came within a fifth of the measured ordering temperature for 10 of 16 in our first test, but within a quarter for only 3 of 11 in a second, where it gave 0.5 to 5 times the measured one."}, "notes": ["These values belong to the calculated collinear order, which may well not be the real one, and another order would have others.", "The spins are turned slightly, with all the electrons free to relax, and the energy is mapped on E = −Σ J e·e over pairs of unit vectors, so a positive J favours parallel spins.", "The response is on a k-mesh of 84 points, with 252 empty bands and a smearing of 0.05 eV.", "The Curie–Weiss temperature is much rougher than an ordering temperature, and can have the wrong sign where couplings compete.", "With the same couplings, quantum spins S would have mean-field and Curie–Weiss temperatures (S + 1)/S times as large as these classical ones.", "For Cr, Mn, Fe and Ni, r²SCAN's couplings are about 1.1 to 1.7 times too strong (judging by Alaei et al., arXiv:2504.15764). Classical spins order too low, which partly hides that in the temperature.", "An element's sites are numbered as they come in the structure.", "The remaining notes are on the crystal's structure and ground state.", "A partly filled 5f shell has several states in r²SCAN, and a calculation can end in one that is up to 0.1 eV per atom above the lowest, with another gap and another ranking of the magnetic orders.", "r²SCAN puts the filled 5f levels of plutonium too high and the empty ones too low, so the real gap may be much wider than r²SCAN's.", "r²SCAN can choose the wrong magnetic order, or give one to a crystal that really has none."], "caution": "Some of these results are doubtful; see the notes after them.", "structure": {"cell": {"a": 7.384, "b": 3.465, "c": 7.623, "beta": 100.8}, "sites": [["Sr", "2e", 0.1761, 0.25, 0.2006], ["Fe", "2e", 0.086, 0.25, 0.5924], ["Pu", "2e", 0.6491, 0.25, 0.1648], ["N", "2e", 0.1377, 0.25, 0.8462], ["N", "2e", 0.5619, 0.25, 0.8671], ["N", "2e", 0.8318, 0.25, 0.4942]], "relaxed_in": "r²SCAN", "starting_structure": "a calculated one from the Alexandria database"}, "values": {"neel_temperature_K": null}, "ground_state": {"method": "r²SCAN", "program": "dft", "energy_above_hull_meV_per_atom": 38, "magnetic_order": "antiferromagnetic", "kind_of_order_is_decided_in_this_method": false}, "notes_on_the_results": {"notes": ["Because of the f moments of Pu, none of the figures below is given as a value.", "In this calculation it is an insulator. Its spins are Fe 3.64 and Pu 3.70 μB, with what they induce around them. The moments on N1 (0.23 μB) and N2 (0.18 μB) count as induced, and not as spins. Spin–orbit coupling is left out, and the functional describes the f moments of Pu badly, so what follows may be far from the truth.", "The chief couplings in meV, each with the first atom's number of such neighbours and how their spins lie: Fe–Fe −223.7 (2 at 2.43 Å, opposed), −72.8 (2 at 3.46 Å, parallel), −1.1 (2 at 7.62 Å, parallel); Fe–Pu −46.9 (2 at 2.98 Å, opposed), −8.2 (1 at 4.13 Å, parallel); Pu–Pu +25.4 (2 at 3.47 Å, parallel), +19.0 (2 at 3.47 Å, parallel).", "All of one atom's couplings add up to: Fe +391, Pu +179 meV. In such a sum each counts as positive where it favours this order. The model fades them out between 7 and 14 Å, and each sum is of the faded ones, though the chief couplings are given whole. In the model, parallel spins lie 317 meV per spin above this order, with the structure held.", "In the model this order is stable against every small turn, so no spiral, canting or other order lies lower.", "In a classical Monte Carlo (UppASD) it orders at 286 K, against 1300 K in mean field. In one direction its order has next to no stiffness, since its layers or chains are hardly coupled or since couplings cancel, and a lone layer or chain of such spins never quite orders. So the Monte Carlo's figure is only an estimate: the temperature at which the order spreads across the finite sample that was simulated, or across one of its layers. Whether and where the real crystal orders would depend on its anisotropy and on quantum fluctuations, which are left out. The Curie–Weiss temperature is −1320 K for these classical spins.", "Magnons, by UppASD's linear spin-wave theory without anisotropy: their band is 160 meV wide, and long waves travel at 24 km/s in the fastest direction and 3.4 in the slowest.", "The remaining notes are on the crystal's structure and ground state.", "The ground state's moments on plutonium are the spins alone, without the orbital moments that spin–orbit coupling brings. The real moments on plutonium, and their order, may be quite different, or they may vanish.", "Its orders lie further apart than couplings of spins could put them, mostly by their fillings of the 5f orbitals, so the order is in doubt."]}, "run_times": {"this_property": ["r²SCAN single point (24 atoms, 48 k-points, spin-polarised, light settings): 63 s on 16 vCPUs (Intel Xeon).", "r²SCAN single point with exchange couplings (24 atoms, 84 k-points, spin-polarised): 51 min on 32 vCPUs (Intel Xeon).", "UppASD, classical Heisenberg Monte Carlo temperature scan with the model's ground state and spin waves (8 spins and 960 couplings per cell, supercells of some thousands of spins): 69 s on 16 vCPUs (AMD EPYC).", "Together these used 28 vCPU-hours."]}}